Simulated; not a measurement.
{"material": "amorphous Ni₅₁Ta₄₉", "nominal_atomic_percent": {"Ni": 51.0, "Ta": 49.0}, "how_its_cells_were_made": "The learned potential PET-MAD-S 1.6 cooled 6 melts of about 100 atoms (starting temperature 2200 to 2400 K) at 17 to 19 K/ps, with its pressure corrected to DFT's, to 45% of their starting temperature, and then to 300 K in a few ps. VASP, in r²SCAN at one k-point, without spin, then relaxed each glass's atoms and volume at 0 K. So fast a quench leaves more disorder than a real glass has, and the composition may really crystallise or unmix.", "cell": "Number 6 of 6. One cell's values scatter about the glass's.", "atoms_in_the_cell": {"Ni": 52, "Ta": 50}, "structure": {"method": "A learned potential's quench, relaxed in r²SCAN by VASP.", "cubic_cell_side_angstrom": 11.342, "positions_angstrom": {"Ni": [[7.85, 7.91, 7.43], [5.48, 3.6, 2.92], [2.79, 1.14, 0.82], [0.41, 3.63, 9.34], [0.57, 8.45, 7.84], [2.17, 1.67, 3.7], [4.49, 8.94, 5.15], [4.43, 2.91, 9.28], [10.22, 5.47, 9.33], [3.61, 5.37, 3.35], [2.42, 8.87, 6.54], [1.66, 4.5, 4.97], [1.16, 10.94, 9.09], [2.12, 10.83, 2.46], [0.13, 2.86, 4.01], [6.63, 5.0, 1.22], [2.75, 11.2, 7.53], [6.65, 2.81, 7.97], [10.5, 11.1, 1.88], [8.71, 0.33, 8.7], [7.96, 0.29, 4.88], [0.31, 8.98, 2.38], [2.15, 8.99, 4.09], [0.9, 1.45, 10.55], [2.14, 2.01, 8.59], [5.11, 9.65, 10.12], [8.05, 0.05, 1.28], [4.16, 7.49, 10.6], [1.42, 6.73, 3.83], [6.72, 1.46, 2.77], [6.69, 0.29, 7.24], [6.6, 6.96, 11.05], [8.84, 7.73, 9.76], [3.93, 5.33, 9.6], [5.15, 8.25, 1.25], [5.84, 5.16, 4.8], [3.56, 10.1, 0.59], [3.5, 7.07, 7.93], [5.65, 0.06, 0.6], [10.46, 3.05, 11.22], [4.17, 9.67, 2.94], [0.17, 5.14, 0.08], [1.1, 6.33, 6.44], [9.27, 3.31, 4.85], [5.82, 7.16, 6.26], [0.59, 10.71, 6.61], [10.51, 1.3, 5.6], [3.11, 3.25, 2.13], [6.99, 9.4, 0.26], [7.86, 5.77, 8.85], [2.28, 6.22, 11.25], [5.52, 0.26, 4.94]], "Ta": [[9.27, 1.45, 3.18], [10.12, 4.02, 2.12], [5.28, 4.7, 7.22], [7.57, 7.49, 1.99], [3.39, 6.58, 5.53], [10.98, 1.35, 8.26], [6.31, 4.35, 10.12], [1.3, 6.05, 8.96], [0.94, 10.39, 0.2], [6.69, 1.26, 9.96], [0.62, 1.87, 1.7], [9.48, 10.11, 6.4], [3.13, 11.05, 5.09], [5.01, 2.59, 0.61], [0.09, 7.58, 10.91], [10.04, 6.94, 7.4], [2.66, 4.17, 7.44], [5.82, 7.18, 8.78], [8.9, 3.3, 9.35], [3.86, 3.35, 4.92], [8.0, 4.95, 6.51], [11.23, 8.29, 5.08], [10.28, 6.9, 2.45], [5.39, 7.22, 3.53], [6.8, 9.54, 5.83], [10.39, 9.68, 9.22], [10.93, 3.93, 7.0], [9.71, 0.71, 10.95], [8.85, 5.67, 0.09], [8.59, 1.95, 6.84], [6.53, 10.1, 2.89], [4.34, 0.92, 2.75], [4.62, 9.68, 7.67], [2.55, 8.06, 1.65], [4.38, 5.61, 0.96], [9.42, 9.17, 0.56], [8.35, 7.35, 4.85], [2.43, 3.52, 10.82], [7.89, 2.75, 0.81], [6.55, 2.59, 5.09], [2.44, 8.88, 9.6], [0.3, 11.05, 4.11], [1.41, 4.99, 2.17], [1.52, 1.88, 6.06], [9.19, 9.62, 3.51], [3.62, 0.45, 9.97], [10.54, 5.46, 4.78], [4.45, 1.64, 7.17], [7.88, 4.87, 3.38], [7.36, 9.71, 9.05]]}}, "density": {"method": "The volume that VASP's r²SCAN gave after the learned potential's quench.", "known_error": "Against 31 measured amorphous metals it was 3% high on average, and its root-mean-square error in a change was 9%.", "g_per_cm3": 13.8}, "resistivity": {"method": "Calculated by the Kubo–Greenwood formula, in r²SCAN without spin, by our plane-wave PAW DFT code, at 500 eV on a shifted 3×3×3 mesh. The formula's delta function is broadened to a half-width of 0.1 eV at 1/e of its height. The conductivity is averaged over the axes. The structure is VASP's relaxed one, with no thermal motion, so the temperature enters only by the Fermi function. Spin–orbit coupling, localisation beyond the cell, and a real sample's impurities, voids and surfaces are left out.", "known_error": "It narrowly missed our bar on 93 measured amorphous metals with under 40% of Mn, Fe and Co. It was about 10% low on average, and the root-mean-square error of the logarithm was 26% (32% among films), against 53% for one constant. By a split made afterwards, the 71 that are based on transition metals give 21% against 28%, with 83% of clearly different pairs in the right order, where our bar is 85%. All ten that measure over 300 µΩ cm came out at 0.4 to 0.7 of that. Only one of the 93 held nitrogen, and none was a boride or phosphide of an early transition metal.", "at_300_k_microohm_cm": 156.0, "at_other_broadenings_microohm_cm": {"0.05 eV": 171.0, "0.2 eV": 156.0, "0.4 eV": 152.0}, "notes_on_the_results": {"cautions": ["Among the checked alloys that were calculated at 100 to 200 µΩ cm, one constant did as well as this method (22%), so a small difference from another such alloy may not be real."]}}, "density_of_states": {"method": "Our sums over the same levels, in r²SCAN without spin, by our plane-wave PAW DFT code, each broadened by exp(−x²/s²) with s = 0.15 eV, and counting both spins.", "known_error": "It wasn't checked against measurements. A measured Sommerfeld coefficient is larger than the bare one, by the electrons' coupling to vibrations and spins.", "at_the_fermi_level_per_ev_and_atom": 0.83}, "run_times": ["r²SCAN ground state and Kubo–Greenwood sums in our DFT code (102 atoms): 288 s on 16 vCPUs (AMD EPYC)."]}